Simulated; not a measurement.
{"formula": "FeTi2O5", "space_group": "C2/c", "property": "magnetic ordering temperature, exchange couplings and magnons", "method": {"name": "r²SCAN+U (U = 2.5 eV on Fe and 1.4 eV on Ti) fit to collinear orders' energies, with a classical Monte Carlo", "program": "The DFT code and UppASD 6.0.2", "known_error": "On oxides and fluorides with a U it was mostly too low, and came within a quarter of the measured ordering temperature for 7 of 9 in our first test but only 1 of 11 in a second, where it gave 0.1 to 2 times the measured one, and it was far too high for a ferromagnetic iodide."}, "notes": ["The couplings are from the energies of collinear orders, with the relaxed crystal held. 16 runs were made, in cells of up to 32 atoms. The k-meshes have 30 to 60 points.", "The magnons are from linear spin-wave theory without anisotropy.", "The Curie–Weiss temperature is much rougher than an ordering temperature, and can have the wrong sign where couplings compete.", "A coupling's neighbours are the number of such pairs that an atom of its first site has, on average.", "With the same couplings, quantum spins S would have mean-field and Curie–Weiss temperatures (S + 1)/S times as large as these classical ones.", "With a U the couplings and magnons may still be too strong. Classical spins order too low, which can hide that in the temperature.", "The remaining notes are on the crystal's structure and ground state.", "In our tests on oxides, the gap in r²SCAN with a U missed measured ones by 0.5 eV on average, and was about as often too wide as too narrow.", "r²SCAN+U can choose the wrong magnetic order, or give one to a crystal that really has none."], "structure": {"cell": {"a": 10.064, "b": 5.201, "c": 7.047, "beta": 110.59}, "sites": [["Fe", "4a", 0, 0, 0], ["Ti", "8f", 0.1336, 0.4832, 0.2186], ["O", "4e", 0, 0.2128, 0.25], ["O", "8f", 0.0858, 0.362, 0.9426], ["O", "8f", 0.1972, 0.1808, 0.6664]], "relaxed_in": "r²SCAN+U (U = 2.5 eV on Fe and 1.4 eV on Ti)", "starting_structure": "a calculated one from the Open Quantum Materials Database"}, "values": {"neel_temperature_K": 18, "mean_field_temperature_K": 46, "curie_weiss_temperature_K": -40, "model_keeps_the_order": true, "magnon_bandwidth_meV": 6.5, "fastest_magnon_speed_km_per_s": 3.0, "slowest_magnon_speed_km_per_s": 0.77, "mean_spins_with_what_they_induce_μB": {"Fe": 4.0}, "chief_couplings": [{"pair": "Fe–Fe", "distance_Å": 3.52, "neighbours": 2, "spins": "opposed", "J_meV": -5.43}, {"pair": "Fe–Fe", "distance_Å": 5.2, "neighbours": 2, "spins": "parallel", "J_meV": -0.03}, {"pair": "Fe–Fe", "distance_Å": 5.66, "neighbours": 4, "spins": "parallel", "J_meV": 0.24}, {"pair": "Fe–Fe", "distance_Å": 5.66, "neighbours": 2, "spins": "opposed", "J_meV": -0.17}, {"pair": "Fe–Fe", "distance_Å": 5.66, "neighbours": 2, "spins": "opposed", "J_meV": 0.11}, {"pair": "Fe–Fe", "distance_Å": 6.28, "neighbours": 4, "spins": "opposed", "J_meV": -0.03}, {"pair": "Fe–Fe", "distance_Å": 7.05, "neighbours": 2, "spins": "parallel", "J_meV": -0.01}]}, "measured": ["Measured on Ti2FeO5 (Cmcm): Néel temperature 41.8 K (with Fe and Ti partly mixed on their sites, by muon-spin rotation, on single crystals)."], "ground_state": {"method": "r²SCAN+U", "program": "dft", "energy_above_hull_meV_per_atom": 18, "magnetic_order": "antiferromagnetic"}, "notes_on_the_results": {"notes": ["They are fitted to E = −Σ J e·e over pairs of unit vectors, so a positive J favours parallel spins. There are 7 couplings, out to 7.0 Å, which take in those of longer bonds. The fit misses the energies by 0.01 meV per spin, where those energies span 12 meV per spin.", "All of one atom's couplings add up to: Fe +12.0 meV. In such a sum each counts as positive where it favours this order. In the model, parallel spins lie 11 meV per spin above this order, with the structure held.", "In the model this order is stable against every small turn, so no spiral, canting or other order lies lower.", "The remaining notes are on the crystal's structure and ground state.", "Another structure of this formula, one from the Materials Project in space group Cmcm, lies 16 meV per atom below the crystal."]}, "run_times": {"this_property": ["r²SCAN+U single point, 15 runs (spin-polarised): from 10 s (16 atoms, 60 k-points) to 51 s (32 atoms, 36 k-points) on 16 vCPUs, summing to 6.7 min.", "r²SCAN+U single point (16 atoms, 60 k-points, spin-polarised): 18 s on 4 vCPUs (Intel Xeon).", "UppASD, classical Heisenberg Monte Carlo temperature scan with the model's ground state and spin waves (4 spins and 36 couplings per cell, supercells of some thousands of spins): 16 s on 16 vCPUs (Intel Xeon).", "Together these used 1.9 vCPU-hours."]}}